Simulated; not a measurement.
{"formula": "TlBaBr3", "space_group": "Cmcm", "property": "refractive index and optical absorption", "method": {"name": "r²SCAN+rVV10 by independent particles, moved to HSE06's gap, without excitons, local fields, phonons or spin–orbit coupling", "program": "dft", "known_error": "In our tests on 54 crystals with direct gaps over 1.2 eV, it missed the refractive index measured below the gap by 3% on average, while Abbe numbers were about a quarter too high, and absorption near the edge was often only half the measured."}, "notes": ["If p, d or f levels of Tl form a band edge, spin–orbit coupling mixes them, which can brighten a weak or forbidden transition, though not one that parity forbids, and can shrink the spread between polarisations.", "The onsets share the error of HSE06's gap. In our tests on ten halides of Tl or Pb, HSE06 without spin–orbit coupling missed the measured gap by 0.3 eV on average, either way.", "In our tests on five halides of Tl or Pb, HSE06's gap with the coupling was 0.4 to 1.0 eV narrower than the measured one.", "Coordinates of k are in the reciprocal axes of the conventional cell.", "The remaining notes are on the crystal's structure and ground state.", "Without spin–orbit coupling, the gap in r²SCAN+rVV10 of a halide of Tl or Pb is typically about 10% too narrow.", "With spin–orbit coupling a gap in r²SCAN+rVV10 is usually too narrow, so it needn't be nearer the real one than the gap without."], "caution": "Some of these results are doubtful; see the notes after them.", "structure": {"cell": {"a": 4.656, "b": 14.193, "c": 11.453}, "sites": [["Tl", "4c", 0, 0.2466, 0.25], ["Ba", "4a", 0, 0, 0], ["Br", "4c", 0, 0.906, 0.25], ["Br", "8f", 0, 0.3541, 0.5635]], "relaxed_in": "r²SCAN+rVV10", "starting_structure": "a calculated one from the Alexandria database"}, "values": {"refractive_index_at_long_wavelengths": 1.91, "electronic_permittivity": 3.64, "refractive_index_at_589_nm": 1.96, "refractive_index_at_589_nm_by_polarisation": {"along a": 2.0, "along b": 1.95, "along c": 1.93}, "birefringence_at_long_wavelengths": 0.06, "birefringence_at_589_nm": 0.067, "abbe_number": 23, "onset_of_direct_absorption_at_1_per_μm_eV": 4.73, "onset_above_band_gap_eV": 0.3, "onset_of_direct_absorption_at_10_per_μm_eV": 5.22, "direct_absorption_at_589_nm_per_μm": 0, "efficiency_of_an_ideal_solar_cell_0.5_μm_thick_by_direct_absorption_percent": 0.0}, "ground_state": {"method": "r²SCAN+rVV10", "program": "dft", "energy_above_hull_meV_per_atom": 87, "magnetic_order": "none"}, "notes_on_the_results": {"notes": ["Every transition is moved up by 0.55 eV, which makes the least direct gap 4.66 eV, as in HSE06. The band gap in HSE06 is 4.42 eV, and without phonons nothing is absorbed between the two.", "The transition across r²SCAN+rVV10's least direct gap, at the zone-boundary point k = (0, 1, 0), is weak: its Kane energy 2|p|²/m is 0.91 eV, as a mean over polarisations (0.00 along a, 2.7 along b and 0.00 along c). The first transition at that point whose mean Kane energy is 1 eV or more lies 0.37 eV higher.", "Some polarisation reaches 1 per μm at 4.67 eV, and at 5.12 eV all of them do, a spread of 0.45 eV. By axis, it is first reached at 5.12 eV along a, 4.67 eV along b and 4.99 eV along c.", "Up to 12 eV, the mean ε₂, smoothed by 0.1 eV, has peaks of 7.4 at 6.3 eV and 4.5 at 9.4 eV.", "Spin–orbit coupling, which is left out, narrows the least direct gap by 0.24 eV, and may move the onsets by as much."]}, "run_times": {"this_property": ["HSE06 single point with band energies (10 atoms, 12 k-points, bands at 4 k-points): 31 s on 16 vCPUs (Intel Xeon).", "r²SCAN+rVV10 single point with independent-particle optics (10 atoms, 48 k-points, 118 bands, k·p interpolation between the k-points): 67 s on 4 vCPUs (Intel Xeon).", "r²SCAN+rVV10 single point with independent-particle optics (10 atoms, 48 k-points, 1 k-point for the optics, 40 empty bands): 34 s on 4 vCPUs (Intel Xeon).", "Together these used 15 vCPU-minutes."]}}